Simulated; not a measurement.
{"series": "Capture at the levels of v_As in zinc-blende GaAs", "what_changes": "the charge", "about": "These values are gathered from the members' own records, and the series may have further members that aren't given here. A pair of members is compared in the methods that have both. The methods disagree on it if two put it in opposite orders, each by more than any stated margin, and it's otherwise too close to tell if one is within that margin. Signs are counted likewise. A percentage is null where the mean size is within the margin. Agreement between methods doesn't show that they're right.", "quantities": [{"quantity": "the level above the valence band, in eV", "methods_and_checks": ["DFT, in supercells of 120 to 224 sites, with the screened hybrid HSE06, r²SCAN with 1/ε∞ of exact exchange (DD-r²SCAN), the middle-range hybrid HISS and plain r²SCAN. Each has its own band edges and its own curves, along the line between the two charges' minima. A small v is a vacancy. HSE06's levels passed their lab check, missing 55 measured ones, mostly in Si, Ge and GaN, by 0.13 eV on average (10% of the gap), while HISS's and r²SCAN's failed it. HSE06's differences within a host missed by 0.14 eV, nearly their own mean size, its only three in oxides were about 0.4 eV too shallow, and no gate oxide or silicon nitride was checked."], "members": [{"member": "(+3/+2)", "note": "+2 is never the stable charge. Its own record has further notes. It's outside the gap in r²SCAN.", "HSE06": 0.23, "r²SCAN": -0.04}, {"member": "(+1/0)", "note": "0 is never the stable charge.", "HSE06": 0.91, "DD-r²SCAN": 0.87, "HISS": 1.15, "r²SCAN": 0.64}, {"member": "(0/-1)", "note": "0 is never the stable charge. Its own record has further notes.", "HSE06": 0.65, "DD-r²SCAN": 0.72, "HISS": 0.97, "r²SCAN": 0.48}]}, {"quantity": "the mean of the two charges' relaxation energies, in eV", "methods_and_checks": ["DFT, in supercells of 120 to 224 sites, with the screened hybrid HSE06, r²SCAN with 1/ε∞ of exact exchange (DD-r²SCAN), the middle-range hybrid HISS and plain r²SCAN. Each has its own band edges and its own curves, along the line between the two charges' minima. A small v is a vacancy. These missed their lab check: 20 in HSE06, mostly in GaN, were too large by 0.17 eV on average (53% of their mean), as an offset and not a factor, though changes within a host were good to 28%."], "members": [{"member": "(+3/+2)", "note": "+2 is never the stable charge. Its own record has further notes."}, {"member": "(+1/0)", "note": "0 is never the stable charge."}, {"member": "(0/-1)", "note": "0 is never the stable charge. Its own record has further notes. DD-r²SCAN's and r²SCAN's rest on an extended curve."}]}, {"quantity": "the classical barrier to capturing an electron, in eV, where the level is in the gap and the curves give one under 2.5", "methods_and_checks": ["DFT, in supercells of 120 to 224 sites, with the screened hybrid HSE06, r²SCAN with 1/ε∞ of exact exchange (DD-r²SCAN), the middle-range hybrid HISS and plain r²SCAN. Each has its own band edges and its own curves, along the line between the two charges' minima. A small v is a vacancy. These missed their lab check: half of 16 in HSE06 were 0.12 to 2.3 eV where the measured activation energy is under 0.09, so a high one doesn't show that the real capture is slow."], "members": [{"member": "(+3/+2)", "note": "+2 is never the stable charge. Its own record has further notes. HSE06's is not found, as the level stops moving."}, {"member": "(+1/0)", "note": "0 is never the stable charge. HISS's and r²SCAN's rest on an extended curve.", "HSE06": 0.0, "DD-r²SCAN": 0.0, "HISS": 0.01, "r²SCAN": 0.01}, {"member": "(0/-1)", "note": "0 is never the stable charge. Its own record has further notes.", "HSE06": 0.0, "DD-r²SCAN": 0.01, "HISS": 0.0, "r²SCAN": 0.03}], "agreement": {"margin": 0.03, "all methods": {"on_each_member's_sign": {"agree": 0, "disagree": 0}, "on_each_pair's_order": {"agree": 0, "disagree": 0}}, "DD-r²SCAN against HSE06": {"on_each_member's_sign": {"agree": 0, "disagree": 0}, "on_each_pair's_order": {"agree": 0, "disagree": 0}, "mean_difference": 0.005, "mean_absolute_difference_as_percent_of_the_mean_size": null, "mean_absolute_difference_in_changes_between_members_as_percent_of_their_mean_size": null}, "HISS against HSE06": {"on_each_member's_sign": {"agree": 0, "disagree": 0}, "on_each_pair's_order": {"agree": 0, "disagree": 0}, "mean_difference": 0.005, "mean_absolute_difference_as_percent_of_the_mean_size": null, "mean_absolute_difference_in_changes_between_members_as_percent_of_their_mean_size": null}, "r²SCAN against HSE06": {"on_each_member's_sign": {"agree": 0, "disagree": 0}, "on_each_pair's_order": {"agree": 0, "disagree": 0}, "mean_difference": 0.02, "mean_absolute_difference_as_percent_of_the_mean_size": null, "mean_absolute_difference_in_changes_between_members_as_percent_of_their_mean_size": null}}}, {"quantity": "the classical barrier to capturing a hole, in eV, where the level is in the gap and the curves give one under 2.5", "methods_and_checks": ["DFT, in supercells of 120 to 224 sites, with the screened hybrid HSE06, r²SCAN with 1/ε∞ of exact exchange (DD-r²SCAN), the middle-range hybrid HISS and plain r²SCAN. Each has its own band edges and its own curves, along the line between the two charges' minima. A small v is a vacancy. These missed their lab check: half of 16 in HSE06 were 0.12 to 2.3 eV where the measured activation energy is under 0.09, so a high one doesn't show that the real capture is slow."], "members": [{"member": "(+3/+2)", "note": "+2 is never the stable charge. Its own record has further notes.", "HSE06": 0.02, "DD-r²SCAN": 0.03, "HISS": 0.0}, {"member": "(+1/0)", "note": "0 is never the stable charge. HISS's rests on an extended curve."}, {"member": "(0/-1)", "note": "0 is never the stable charge. Its own record has further notes. HSE06's, DD-r²SCAN's and r²SCAN's rest on an extended curve.", "r²SCAN": 0.03}]}]}